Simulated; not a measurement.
{"formula": "MgBeSn2P4", "space_group": "I-4", "property": "band gap under pressure", "method": {"name": "r²SCAN, from cells of slightly less and more volume with the shape and atoms relaxed, at 0 K", "program": "dft", "known_error": "In our tests of r²SCAN on nine mostly stiff crystals without moments, the gap's dE/d ln V was on average 1.0 eV from the measured one and its dE/dP 7 meV per GPa, though a soft crystal's error per GPa can be many times that."}, "notes": ["The slopes leave out spin–orbit coupling, which can change them.", "The remaining notes are on the crystal's structure and ground state.", "The gap in r²SCAN is typically 20 to 30% too narrow, by our tests."], "structure": {"cell": {"a": 5.613, "c": 11.34}, "sites": [["Mg", "2a", 0, 0, 0], ["Be", "2c", 0, 0.5, 0.25], ["Sn", "2b", 0, 0, 0.5], ["Sn", "2d", 0, 0.5, 0.75], ["P", "8g", 0.2251, 0.2739, 0.1346]], "relaxed_in": "r²SCAN", "starting_structure": "a calculated one from the Open Quantum Materials Database"}, "values": {"gap_slope_with_pressure_meV_per_GPa": 31.4, "gap_slope_with_log_volume_eV": -2.2, "least_direct_gap_slope_with_log_volume_eV": -2.32, "hydrostatic_bulk_modulus_GPa": 70.1}, "ground_state": {"method": "r²SCAN", "program": "dft", "energy_above_hull_meV_per_atom": 30, "band_gap_eV": 1.45, "band_gap_with_spin_orbit_eV": 1.43, "magnetic_order": "none"}, "notes_on_the_results": {"notes": ["With 2% less and more volume (steps of 0.02 in ln V), and the shape and atoms relaxed, the pressure changes by +1.46 and −1.34 GPa, which is a bulk modulus of 70.1 GPa. Each 1% of volume changes a by 0.36% and c by 0.29%.", "The r²SCAN gap changes by +45 meV when squeezed and by −43 meV when stretched, so dE/d ln V is −2.20 eV and dE/dP is 31.4 meV per GPa.", "The least direct gap changes by +43 meV when squeezed and by −50 meV when stretched, so its dE/d ln V is −2.32 eV and its dE/dP is 33.0 meV per GPa."]}, "run_times": {"this_property": ["r²SCAN relaxation in a fixed cell, 5 runs (8 atoms, 200 k-points): from 6 s (1 step) to 12 s (3 steps) on 16 vCPUs (AMD EPYC), summing to 44 s.", "r²SCAN single point with band energies, 3 runs (8 atoms, 4×4×4 k-mesh): from 5 s (bands at 24 k-points) to 12 s (bands at 44 k-points) on 4 vCPUs (AMD EPYC), summing to 25 s.", "Together these used 13 vCPU-minutes."]}}